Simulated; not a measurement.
{"formula": "Cu6SnGe", "space_group": "Pmm2", "property": "orbital make-up of the electronic states", "method": {"name": "r²SCAN, with Löwdin's projections of the states", "program": "our DFT code", "known_error": "In our tests on 61 crystals, our DFT code and VASP agreed within 0.05 eV on a centre and 1 point on a share nine times in ten, but another choice of orbitals often changes a share by 10 to 60% of itself, and typically moves a centre by 0.1 eV, or by 0.3 for an early metal's d and 0.7 for a metal's p."}, "notes": ["Our DFT code projects the states on free atoms' orbitals, made orthogonal by Löwdin's method, and our own script averages over energy, so counts and shares are approximate.", "A shell's centre is the mean energy of the middle 80% of its filled states, over all its element's atoms, and its marks are the means around their 10% and 90% points. Its count includes its share of the bonds, so a formally empty shell has one too.", "Energies are from the Fermi level, and states are counted down to −12 eV, or −17 for Sn 5s, Sn 5p, Ge 4s and Ge 4p. A shell may have gaps between its marks, so its centre is a mean and needn't be a level. Weight in a distant band can pull a mark far out, and the centre too.", "Densities of states are of both spins, and are converged to about 5%, except beside narrow peaks and in dips. Those at the Fermi level are averaged over about 0.1 eV, so beside a steep edge they take in its tail.", "The rest of the states lies in shells that aren't named, such as most elements' outer s, or in no orbital, as between the atoms. Most metals' empty p shells aren't projected on, so their neighbours' counts and shares take in part of that weight.", "These states are calculated without spin–orbit coupling, which would split Sn 5p.", "The remaining notes are on the crystal's structure and ground state.", "r²SCAN puts grey tin, the reference for Sn, about 0.1 eV per atom too far below white tin, the metal (against the real difference in Mehl et al., arXiv:2010.07168). So a metal's formation energy can be about 0.1 eV too high for each Sn atom, as our fit to measured intermetallics also finds, with a wide scatter. That changes its energy above the hull only where elemental Sn is a competing phase."], "structure": {"cell": {"a": 4.21, "b": 5.437, "c": 4.62}, "sites": [["Cu", "1a", 0, 0, 0], ["Cu", "1d", 0.5, 0.5, 0.3625], ["Cu", "2g", 0, 0.2362, 0.5], ["Cu", "2h", 0.5, 0.2351, 0.8228], ["Sn", "1b", 0, 0.5, 0.9927], ["Ge", "1c", 0.5, 0, 0.3304]], "relaxed_in": "r²SCAN", "starting_structure": "a calculated one from the Materials Project"}, "values": {"filled_shells": {"Cu 3d": {"electrons_per_atom": 9.8, "centre_eV": -3.38, "lower_mark_eV": -4.7, "upper_mark_eV": -2.3}, "Sn 5s": {"electrons_per_atom": 1.5, "centre_eV": -8.28, "lower_mark_eV": -10.6, "upper_mark_eV": -1.8}, "Sn 5p": {"electrons_per_atom": 3.4, "centre_eV": -4.14, "lower_mark_eV": -7.1, "upper_mark_eV": -0.7}, "Ge 4s": {"electrons_per_atom": 1.6, "centre_eV": -9.1, "lower_mark_eV": -11.4, "upper_mark_eV": -1.9}, "Ge 4p": {"electrons_per_atom": 3.5, "centre_eV": -4.18, "lower_mark_eV": -7.1, "upper_mark_eV": -0.7}}, "states_at_the_fermi_level_per_eV_per_atom": 0.25, "mean_states_per_eV_per_atom_in_ranges_from_the_fermi_level": {"−1.5 to 0 eV": 0.35, "−0.3 to 0 eV": 0.27, "0 to 0.3 eV": 0.23, "0 to 1.5 eV": 0.2}, "shares_at_the_fermi_level_percent": {"Cu 3d": 27, "Sn 5p": 21, "Ge 4p": 21, "Sn 5s": 3, "Ge 4s": 3, "the rest": 24}, "states_at_the_fermi_level_per_eV_per_atom_of_its_element": {"Cu 3d": 0.091, "Sn 5s": 0.059, "Sn 5p": 0.43, "Ge 4s": 0.058, "Ge 4p": 0.42}}, "ground_state": {"method": "r²SCAN", "program": "our DFT code", "energy_above_hull_meV_per_atom": 35, "magnetic_order": "none"}, "notes_on_the_results": {"notes": ["Within 1.5 eV of the Fermi level the density of states, per eV and atom and averaged over about 0.1 eV, is highest (0.47) at the lower end of that range. Within 1.5 eV of the Fermi level it is lowest (0.15) at +0.95 eV."]}, "run_times": {"this_property": ["Our DFT code, r²SCAN single point with density of states (8 atoms, 504 k-points, 2,688-point k-mesh for the density of states): 39 s on 16 vCPUs (AMD EPYC)."]}}